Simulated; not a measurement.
{"formula": "Rb2SrI2Cl2", "space_group": "I4/mmm", "property": "refractive index and optical absorption", "method": {"name": "r²SCAN with spin–orbit coupling, by independent particles, with the shift that would give HSE06's gap without the coupling, and without excitons, local fields or phonons", "program": "dft", "known_error": "In our tests it missed 15 measured gaps of compounds of Tl, Pb or Bi by 0.4 eV on average, mostly too low, and eight refractive indices were 4% too high."}, "notes": ["Each transition is smeared by 0.1 eV, which limits how well an onset is placed.", "The onsets rest on HSE06's gap, which is too narrow in such halides, and leave out excitons, which lower a real edge and so take back part of that error. In our tests on five, that gap lay from 1.5 eV under the measured edge of absorption to 0.3 above it.", "The remaining notes are on the crystal's structure and ground state.", "The gap of a halide in r²SCAN+rVV10 is typically 25 to 35% too narrow, by our tests.", "With spin–orbit coupling a gap in r²SCAN+rVV10 is usually too narrow, so it needn't be nearer the real one than the gap without."], "structure": {"cell": {"a": 5.556, "c": 18.566}, "sites": [["Rb", "4e", 0, 0, 0.3681], ["Sr", "2a", 0, 0, 0], ["I", "4e", 0, 0, 0.1735], ["Cl", "4c", 0, 0.5, 0]], "relaxed_in": "r²SCAN+rVV10", "starting_structure": "a calculated one from the Alexandria database"}, "values": {"refractive_index_at_long_wavelengths": 1.7, "electronic_permittivity": 2.88, "refractive_index_at_589_nm": 1.73, "refractive_index_at_589_nm_by_polarisation": {"across c": 1.72, "along c": 1.75}, "birefringence_at_long_wavelengths": 0.032, "birefringence_at_589_nm": 0.037, "abbe_number": 29, "onset_of_direct_absorption_at_1_per_μm_eV": 4.74, "onset_above_band_gap_eV": 0.09, "onset_of_direct_absorption_at_10_per_μm_eV": 5.65, "direct_absorption_at_589_nm_per_μm": 0, "efficiency_of_an_ideal_solar_cell_0.5_μm_thick_by_direct_absorption_percent": 0.0}, "ground_state": {"method": "r²SCAN+rVV10", "program": "dft", "energy_above_hull_meV_per_atom": 45, "magnetic_order": "none"}, "notes_on_the_results": {"notes": ["Every transition is moved up by 0.37 eV, which without the coupling would make the least direct gap 4.95 eV, as in HSE06. The coupling narrows r²SCAN's least direct gap by 0.30 eV, to 4.28 eV, which the shift makes 4.65 eV. It narrows r²SCAN's band gap by 0.30 eV, and the same change turns the 4.95 eV in HSE06 into 4.65 eV.", "Some polarisation reaches 1 per μm at 4.71 eV, and at 4.81 eV all of them do, a spread of 0.10 eV. By axis, it is first reached at 4.71 eV across c and 4.81 eV along c.", "Up to 12 eV, the mean ε₂, smoothed by 0.1 eV, has a peak of 4.5 at 8.1 eV.", "Without the coupling, by the same functional and shift, absorption would reach 1 per μm at 4.99 eV, which is 0.04 eV above its band gap of 4.95 eV; the spread between polarisations would be 0.16 eV; the index at 589 nm would be 1.73; the Abbe number would be 29.8; a film's efficiency would be 0.0%."]}, "run_times": {"this_property": ["r²SCAN single point, 2 runs (7 atoms): 6 s (32 k-points) and 9 s (147 k-points) on 4 vCPUs (Intel Xeon).", "r²SCAN single point with band energies, 2 runs (7 atoms, 32 k-points): 5 s (bands at 3 k-points) and 15 s (bands at 49 k-points) on 4 vCPUs (Intel Xeon).", "HSE06 single point with band energies (7 atoms, 25 k-points, bands at 4 k-points): 12 s on 16 vCPUs (Intel Xeon).", "r²SCAN+SOC single point with band energies (7 atoms, 32 k-points, with a search for the band edges over many further k-points): 11 s on 16 vCPUs (Intel Xeon).", "r²SCAN+SOC single point with independent-particle optics (7 atoms, 72 k-points, 4,608-point k-mesh for the optics, 184 bands): 3.8 min on 16 vCPUs (AMD EPYC).", "r²SCAN single point with independent-particle optics (7 atoms, 72 k-points, 4,608-point k-mesh for the optics, 92 bands): 41 s on 16 vCPUs (Intel Xeon).", "r²SCAN single point with independent-particle optics (7 atoms, 75 k-points, 92 bands, k·p interpolation between the k-points): 25 s on 4 vCPUs (Intel Xeon).", "Together these used 82 vCPU-minutes."]}}